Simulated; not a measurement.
{"formula": "ZrMnSi2", "space_group": "Immm", "property": "surface energy and work function", "of": {"face": "(0 0 1)", "terminations": ["2 Zr, with ZrSi2 at 0.78 Å beneath it as cut", "Mn2Si4, with 2 Zr at 1.64 Å beneath it as cut"]}, "method": {"name": "r²SCAN on a slab", "program": "dft", "known_error": "In our r²SCAN tests on four faces of Fe and Ni, work functions were 0.25 to 1.0 eV too low, and Fe's mean surface energy matched measurement; other magnets' are untested."}, "notes": ["The slab was started in the crystal's magnetic order, and no other was tried at the face.", "The surface stress is rough: in our test on one face of a metal, it went from 0.8 to 1.9 N/m with the mesh and the thickness.", "The moments are sizes, for each element's outermost atoms, however deep those lie. Each is within a sphere whose radius is about 0.4 of its atom's shortest bond, so a change in that bond at the face changes the value by that alone.", "The cut breaks 24.5 Zr–Si (2.79 to 2.89 Å), 14.7 Zr–Mn (3.06 to 3.16 Å), 4.9 Mn–Si (2.54 Å) and 4.9 Zr–Zr (3.29 Å) bonds per nm², for the two new faces together.", "The slab's two sides differ, so its energy and stress are their means, and any pair of numbers is in the order of the terminations.", "The slab is bare and stoichiometric. A learned potential (PET-OMat) chose its cut and starting positions, from which r²SCAN relaxed it, with its middle held. A reconstruction may have been missed, and no other thickness was tried.", "The remaining notes are on the crystal's structure and ground state.", "r²SCAN can give a metal moments that are too large, or that the real one lacks, and can choose the wrong order."], "values": {"mean_surface_energy_J_per_m2": 2.07, "work_function_eV": [3.21, 4.53], "mean_tensile_surface_stress_averaged_over_directions_N_per_m": 0.8, "outer_atoms_move_out_from_slab_middle_A": [{"Zr": -0.14}, {"Mn": -0.07, "Si": {"least": -0.28, "greatest": 0.06}}], "moment_within_spheres_of_topmost_atoms_μB": [{"Mn": 2.19}, {"Mn": 2.92}], "their_moment_within_spheres_in_the_crystal_μB": [{"Mn": 2.25}, {"Mn": 2.45}]}, "structure": {"cell": {"a": 5.163, "b": 7.913, "c": 17.412}, "sites": [["Zr", "4i", 0, 0, 0.1408], ["Zr", "8l", 0, 0.2571, 0.4055], ["Mn", "4g", 0, 0.2518, 0], ["Mn", "8k", 0.25, 0.25, 0.25], ["Si", "4e", 0.2593, 0, 0], ["Si", "4f", 0.2601, 0.5, 0], ["Si", "4i", 0, 0, 0.2977], ["Si", "4j", 0.5, 0, 0.2117], ["Si", "8l", 0, 0.3518, 0.1384]], "relaxed_in": "r²SCAN", "starting_structure": "a measured one from the Crystallography Open Database", "slab": {"atoms": 48, "thickness_A": 17.4, "surface_cell": {"a": 5.16, "b": 7.91, "gamma": 90.0}}}, "ground_state": {"method": "r²SCAN", "program": "dft", "energy_above_hull_meV_per_atom": 8, "magnetic_order": "antiferromagnetic"}, "notes_on_the_results": {"notes": ["Another cut of this face gives 1.98 J/m², as the mean of its two sides."]}, "run_times": {"this_property": ["The learned potential PET-OMat, first guess at the structure, which DFT may not use (48 atoms): 10 s on 4 vCPUs (Intel Xeon).", "The learned potential PET-OMat, screening and relaxations of candidate slabs, 4 runs: from 2.6 min (at most 96 atoms, 1 face) to 3.9 min (at most 160 atoms, 5 faces) on 16 vCPUs, summing to 12 min.", "r²SCAN relaxation in a fixed cell (144 atoms, 10 k-points, spin-polarised, cell with vacuum, 6 steps): 6.3 min on 32 vCPUs (AMD EPYC).", "r²SCAN relaxation in a fixed cell, 4 runs (spin-polarised, cell with vacuum): from 4.0 min (48 atoms, 35 k-points, 7 steps) to 8.8 min (96 atoms, 14 k-points, 6 steps) on 16 vCPUs (AMD EPYC), summing to 26 min.", "r²SCAN single point, 6 runs (spin-polarised): from 2.8 min (48 atoms, 297 k-points) to 11 min (144 atoms, 21 k-points, cell with vacuum) on 16 vCPUs (AMD EPYC), summing to 34 min.", "r²SCAN single point (48 atoms, 357 k-points, spin-polarised): 3.2 min on 16 vCPUs (AMD EPYC).", "r²SCAN single point (48 atoms, 308 k-points, spin-polarised): 7 s on one H100 GPU.", "Together these used 23 vCPU-hours and 7 s of an H100.", "These runs were for 5 cuts of its faces together."]}}